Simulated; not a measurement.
{"property": "capture of carriers at a defect's level", "host": "bixbyite In₂O₃", "formula": "In2O3", "space_group": "Ia-3", "defect": "Ti on a site of In next to a vacancy of O", "symbol": "Ti_In–v_O", "level": "(+2/+1)", "lies_on": "site 2 of In's 2 kinds (6 O at a mean 2.19 Å in the crystal)", "method": "Every value is calculated by DFT, and not measured, in our plane-wave PAW DFT code. Each is under its method's name: the screened hybrid HSE06; DD-r²SCAN, which is r²SCAN with a share of 1/ε∞ = 0.232 of unscreened exact exchange; the middle-range hybrid HISS; or plain r²SCAN, whose gap is too narrow. The cell has 160 sites, on r²SCAN's lattice, with one mean-value k-point and smooth cutoffs centred on 510 eV (HSE06 and HISS) and 540 eV (DD-r²SCAN and r²SCAN). Each charge's start came from a search of many sites, shapes and spins in r²SCAN and HSE06, on an earlier build. HSE06 relaxed those starts. To find two states that a downhill path joins, one charge's structure is then given the other charge and relaxed. Each method relaxed both states at those spins, and followed each along the line through the minima, with closed shells kept unpolarised. Lower electronic states were searched for at both minima's structures, and not at the other points. The points take a looser SCF tolerance than the default, which moved a test's energy by under 0.2 meV. Where the carrier leaves its orbital on the defect, the difference of the two curves is extended as a straight line. Levels have Kumagai and Oba's correction (Phys. Rev. B 89, 195205), and count from that method's own band edges. The ions beyond the cell are added, as a second vibration that a point charge displaces, to the relaxation energies, Huang–Rhys factors, light, barriers and cross-sections. Cross-sections follow Alkauskas, Yan and Van de Walle (Phys. Rev. B 90, 075202), on each method's anharmonic curves. All take HSE06's electron–phonon coupling with the bands within 26 meV of the edge, uncorrected for the cell's charge, and a point charge's Sommerfeld factor at HSE06's harmonic mean mass. That analysis is by our own code. There is no spin–orbit coupling, dispersion term, vibrational entropy or narrowing of the gap by vibrations.", "lab_check": {"result": "This kind missed most of the marks that were set before it was compared with measurements. Only its levels passed. The figures are HSE06's, mostly for Si, Ge and GaN, and no gate oxide or silicon nitride was checked.", "levels": "Passed in HSE06 and DD-r²SCAN, and missed in the other two. 55 of 57 were found, and missed by 0.13 eV on average (10% of the gap), and by up to 0.67. DD-r²SCAN's missed by 0.13, HISS's by 0.18 and r²SCAN's by 0.28. Differences within a host missed by 0.14 eV, which is 90% of their mean size, though those over 0.2 eV had the right sign in 93% of pairs. The only three in oxides (Ga₂O₃ and ZnO) were all about 0.4 eV too shallow (34 to 71% of their depth). HSE06's gaps of GaN and AlN are 8% too narrow, and the other hybrids' 5 to 16% too wide. Oxides' gaps may be further off.", "relaxation_energies": "Missed. 20 were too large by 0.17 eV on average (53% of the measured mean), as an offset and not a factor, and the other hybrids' were larger still. In GaN about 0.07 eV of that comes from how the measured ones are defined. Changes within a host were good to 28%, and those over 0.1 eV had the right sign in 96% of pairs. Ten phonon energies were 37% too low, largely as they leave out the ions beyond the cell.", "light": "Missed. All 16 energies were too low, by 0.45 eV on average (17%; DD-r²SCAN's missed by 12% and HISS's by 11%) and by up to 1.3 in ZnO, though changes over 0.2 eV within a host all had the right sign. Ten widths in GaN were within 11% on average, but their order was unreliable.", "cross_sections": "Missed badly. 30 of 44 got a value. The 16 that release under three times their relaxation energy were off by a median factor of 10, and by up to 10⁵. The other 14 were off by a median factor of about 6,000, and by up to 10¹⁰ or more, nearly all too low, as were all 7 at attractive centres.", "barriers": "Missed. The cross-sections' own had a value for only 11, which missed by 0.02 eV on average, or as much as their size. Of the 16 classical barriers on the curves, 8 were under 0.1 eV, and the rest were 0.12 to 2.3 eV. So a high barrier or a small cross-section here doesn't show that the real capture is slow."}, "known_error": "A random sample, of 69 levels of 25 defects, was repeated in HSE06 in a cell about twice as large, at one k-point. In gaps over 2 eV the levels moved by 0.3% of the gap on average, the relaxation energies by 1.5% of their mean and the barriers by 5% of theirs. In narrower gaps those were 1.3%, 7% and 27%, the last mostly in a few cases. Cross-sections typically moved under twofold, but at worst by over 10⁵ (in Ge). By the later, fuller set of those repeats, about one in nine distances between the minima, and one in seven Huang–Rhys factors, moved by 10% or more. Searching 26 crossings in all coordinates changed their barriers by about 20% of their mean, and lowered 5 by over 0.1 eV. In a small cell, VASP's HSE06 repeated 172 sums of the two relaxation energies to 0.3% of their mean in the wider gaps, and to 0.5% in the narrower. In one more it ended in another electronic state, and was 55% higher. A barrier that rests on an extended curve is rough. Searching 61 defects again, with three times the random moves, found a lower state at 7 of their 183 stable charges (4%).", "definitions": "Q is the mass-weighted distance along the straight line from the higher charge's minimum (x = 0) to the lower's (x = 1). A charge's relaxation energy is its energy at the other's structure above its own minimum. Its phonon energy is from the cell's curvature along Q about that minimum, and its Huang–Rhys factor counts the phonons in its relaxation. A barrier on the curves is the least classical energy at which the two states meet, with the carrier at its band's edge. Tunnelling or a crossing off the line can make a real activation energy far lower, and a repulsive centre's field adds to it. Marcus's is (released − λ)²/4λ, for the mean relaxation energy λ, where the two are within twofold. A capture is inverted if it releases more than the final charge's relaxation energy. Light's energies are vertical ones, between the level and that band's edge. They're given where they lie in the gap and both charges keep the carrier on the defect, and don't show that it glows. A width is at half height, for a Gaussian. It takes one vibration along the line for all those in the cell, and so is narrower than they would give wherever soft and stiff ones both take part. A cross-section is for direct capture by many phonons alone, into one final structure, and is the coefficient over √(3kT/m), with the density-of-states mass. It leaves out capture through excited or hydrogen-like states, other vibrations, Auger capture and light, so a real one can be far larger. The carrier is taken to be in its band, though many oxides trap holes by themselves. A host's atom between the sites, with an empty site beside it, has sometimes just swung aside by about 1 Å, with its bonds whole. A small v is a vacancy.", "notes_with_values_in_HSE06_unless_they_name_another_method": ["In this host HSE06 traps a hole with no defect, about 0.12 eV from its band's edge. So a defect binds one only by as much as its level is deeper than that.", "Some of these results are doubtful; see the notes after them."], "band_gap_eV": {"HSE06": 2.6, "DD-r²SCAN": 3.52, "HISS": 3.55, "r²SCAN": 1.67}, "level_above_valence_band_eV": {"HSE06": 2.53, "DD-r²SCAN": 3.08, "HISS": 3.18}, "distance_between_the_minima_u½Å": {"HSE06": 3.87, "DD-r²SCAN": 3.24, "HISS": 3.64}, "longest_move_of_an_atom_Å": {"HSE06": 0.21, "DD-r²SCAN": 0.19, "HISS": 0.22}, "part_of_each_relaxation_energy_from_ions_beyond_the_cell_eV": 0.22, "states": [{"charge": 2, "net_spin_μB": 1, "structure_in_HSE06": "One Ti lies 0.33 Å from a 6-fold site of In, with 5 O at 1.81 to 2.10 Å. A 4-fold site of O is empty, 2.53 Å from the Ti.", "relaxation_energy_eV": {"HSE06": 0.55, "DD-r²SCAN": 0.7, "HISS": 0.84}, "phonon_energy_meV": {"HSE06": 12, "DD-r²SCAN": 16, "HISS": 17}, "Huang_Rhys_factor": {"HSE06": 31.0, "DD-r²SCAN": 32.0, "HISS": 40.0}}, {"charge": 1, "net_spin_μB": 0, "structure_in_HSE06": "One Ti lies on a 6-fold site of In, with 5 O at 1.82 to 2.10 Å. A 4-fold site of O is empty, 2.48 Å from the Ti.", "relaxation_is_a_rough_one_from_an_extended_curve_in": "HSE06, DD-r²SCAN and HISS", "relaxation_energy_eV": {"HSE06": 0.56, "DD-r²SCAN": 0.5, "HISS": 0.61}, "phonon_energy_meV": {"HSE06": 12, "DD-r²SCAN": 16, "HISS": 17}, "Huang_Rhys_factor": {"HSE06": 30.0, "DD-r²SCAN": 21.0, "HISS": 26.0}}], "electron_capture": {"reaction": "Ti_In–v_O(+2) + e⁻ → Ti_In–v_O(+1)", "centre": "attractive", "energy_released_eV": {"HSE06": 0.08, "DD-r²SCAN": 0.44, "HISS": 0.36}, "barrier_rests_on_an_extended_curve_in": "HSE06, DD-r²SCAN and HISS", "barrier_on_the_curves_eV": {"HSE06": 0.08, "DD-r²SCAN": 0.0, "HISS": 0.03}, "Marcus's_barrier_eV": {"HSE06": 0.1, "DD-r²SCAN": 0.01, "HISS": 0.05}, "absorbed_light_that_frees_the_carrier_eV": {"HSE06": 0.63, "DD-r²SCAN": 1.14, "HISS": 1.21}, "no_cross_section": "No usable electron–phonon coupling was obtained."}, "hole_capture": {"reaction": "Ti_In–v_O(+1) + h⁺ → Ti_In–v_O(+2)", "centre": "repulsive", "energy_released_eV": {"HSE06": 2.53, "DD-r²SCAN": 3.08, "HISS": 3.18}, "barrier_rests_on_an_extended_curve_in": "HSE06", "barrier_on_the_curves_eV": {"HSE06": "1.0 to 1.7, by where the extension begins"}, "Marcus's_barrier_eV": {"HSE06": 1.77, "DD-r²SCAN": "over 2.5", "HISS": 2.07}, "emitted_light_eV": {"HSE06": 1.98, "DD-r²SCAN": 2.38, "HISS": 2.34}, "its_width_at_0_K_eV": {"HSE06": 0.38, "DD-r²SCAN": 0.4, "HISS": 0.42}, "doubts_on_the_cross_section": "The coupling along the line is very weak, as it is where symmetry forbids it, so other vibrations, or a band just past the edge, may carry the capture. A point charge overstates the repulsion of so heavy or weakly screened a carrier.", "direct_multiphonon_cross_section_at_300_K_cm²": {"DD-r²SCAN": "under 1e-24", "HISS": "under 1e-24"}, "in_HSE06": {"coupling_eV_per_u½Å": 0.0009, "coupling_taken_at": "Ti_In–v_O(+1)", "Sommerfeld_factor_at_300_K": 3.1e-06}}, "agreement_between_methods": {"the_level_lies": {"in the gap's upper half": "HSE06, DD-r²SCAN and HISS"}, "the_lower_barrier_on_the_curves_is": {"the electron's": "DD-r²SCAN and HISS"}, "the_electron's_capture_is": {"not inverted": "HSE06, DD-r²SCAN and HISS"}, "the_hole's_capture_is": {"inverted": "HSE06, DD-r²SCAN and HISS"}, "range_of_λ_among_the_hybrids_as_percent_of_its_mean": 28}, "atoms_in_HSE06": {"orbital_that_takes_the_carrier": "By Löwdin's projections at x = 0.75 and one k-point, which can make like atoms differ, it has 13% on In1 (mostly p), 10% on In2 (mostly p), 6% on Ti1 (mostly d) and 5% on In3 (mostly p), and 18% on the half of the atoms that is furthest from the defect.", "bonds_and_near_distances_that_change_most_Å_from_+2_to_+1": ["In2–In1 4.113 → 3.708", "In1–Ti1 4.288 → 4.058", "In1–In3 3.574 → 3.359", "In4–O4 2.415 → 2.275", "O8–In6 2.379 → 2.259", "O4–In5 2.441 → 2.327", "O9–In1 2.131 → 2.230", "In2–O10 2.096 → 2.184", "O4–Ti1 1.951 → 2.033"], "shortest_distances_between_a_vacancy's_neighbours_Å": ["In–In 3.49 → 3.33 (3.36 in the perfect crystal)", "In–In 3.57 → 3.36 (3.37 in the perfect crystal)", "In–Ti 3.73 → 3.59 (3.36 in the perfect crystal)", "In–Ti 3.70 → 3.62 (3.37 in the perfect crystal)", "In–In 4.11 → 3.71 (3.84 in the perfect crystal)", "In–Ti 4.29 → 4.06 (3.86 in the perfect crystal)"], "columns": "atom | place at x = 0, in Å from the defect's middle | move to x = 1, in Å | moments at x = 0 and 1, in μB | Bader charges likewise", "nearest_atoms": ["Ti1 | 0.44 0.76 0.92 | 0.00 -0.02 -0.06 | 0.05 0.00 | 2.37 2.33", "O1 | -0.23 1.86 2.18 | 0.02 -0.02 -0.04 | 0.00 0.00 | -1.25 -1.25", "O2 | 1.80 -0.24 1.76 | 0.00 -0.01 -0.03 | 0.00 0.00 | -1.29 -1.30", "O3 | 1.75 1.46 -0.30 | 0.02 0.01 -0.01 | 0.00 0.00 | -1.31 -1.31", "O4 | -0.75 -0.68 1.48 | -0.04 -0.01 0.14 | 0.01 0.00 | -1.32 -1.34", "O5 | -0.84 1.74 -0.43 | 0.01 0.07 0.00 | 0.01 0.00 | -1.33 -1.34", "In1 | 0.74 -2.42 -1.95 | -0.11 0.17 0.07 | 0.07 0.00 | 1.83 1.53", "In2 | -1.98 0.67 -1.92 | 0.14 -0.15 0.01 | 0.07 0.00 | 1.86 1.67", "In3 | -1.96 -1.99 0.35 | 0.07 0.02 -0.04 | 0.05 0.00 | 1.89 1.80", "O6 | -0.51 -3.33 -0.47 | -0.03 -0.14 0.02 | 0.02 0.00 | -1.30 -1.30", "O7 | -3.14 -0.40 -0.48 | -0.03 -0.01 0.01 | 0.01 0.00 | -1.29 -1.30", "O8 | 1.68 -0.75 -2.75 | 0.10 0.02 -0.08 | 0.02 0.00 | -1.31 -1.31", "In4 | -1.90 0.58 3.19 | 0.01 -0.02 -0.02 | 0.02 0.00 | 1.96 1.96", "In5 | 0.71 -1.61 3.20 | -0.03 0.01 -0.01 | 0.01 0.00 | 1.97 1.97", "O9 | 1.90 -3.54 -3.33 | -0.06 0.06 0.05 | 0.00 0.00 | -1.31 -1.31", "O10 | -3.33 1.95 -2.89 | 0.07 -0.05 0.06 | 0.00 0.00 | -1.31 -1.32", "In6 | 3.23 -1.96 -4.08 | -0.02 0.01 0.01 | 0.01 0.00 | 1.96 1.97"]}, "curves_in_HSE06": {"columns": "x | Q in u½Å | the cell's energy in eV above its own minimum, of Ti_In–v_O(+2) | of Ti_In–v_O(+1). Brackets mark a point that the curve leaves out, as one charge's electrons are changing their state there or before it, and a dash one that wasn't obtained.", "points": ["-1.99 | -7.68 | 2.605 | (2.774)", "-1.52 | -5.88 | 1.404 | (1.583)", "-1.07 | -4.12 | 0.603 | (0.782)", "-0.94 | -3.65 | 0.451 | (0.627)", "0.00 | 0.00 | 0.000 | (0.083)", "0.25 | 0.97 | 0.010 | (0.055)", "0.50 | 1.93 | 0.047 | (0.033)", "0.75 | 2.90 | 0.143 | 0.011", "1.00 | 3.87 | 0.327 | 0.000", "1.95 | 7.56 | 2.085 | 0.498", "2.50 | 9.65 | (3.873) | 1.526", "2.86 | 11.06 | (5.345) | 2.618"]}, "host_crystal": {"primitive_cell_Å": ["5.0785 5.0785 5.0785", "5.0785 -5.0785 -5.0785", "-5.0785 5.0785 -5.0785"], "supercell_matrix": [[-1, 1, 0], [-1, -1, -2], [-1, -2, -1]], "nearest_image_Å": 14.4, "means_over_directions_in_r²SCAN": {"optical_permittivity": 4.31, "static_permittivity": 10.5, "mean_longitudinal_optical_phonon_meV": 70}, "masses_of_one_band_and_valley_in_HSE06": {"electron": {"density_of_states": 0.22, "harmonic_mean": 0.22}, "hole": {"density_of_states": 5.0, "harmonic_mean": 4.4}}}, "notes_on_the_results": {"notes_with_values_in_HSE06_unless_they_name_another_method": ["Ti_In–v_O(+2) has a lower state in which a carrier is spread over the cell, which isn't counted.", "Ti_In–v_O(+2) is never the lowest charge (a negative U), by at least 0.23 eV: +3 and +1 are equal at 2.50 eV from the valence band's edge.", "This Ti_In–v_O(+1) lies 0.25 eV above the lowest that was found at that charge, and so is metastable. The level between the two charges' lowest states is at 2.28 eV from the valence band's edge.", "In the search for starts this pair at +2 and +1 lay above its separated parts at every Fermi level, so there it isn't bound, and would last only while they can't move.", "In r²SCAN a carrier spread over the cell on relaxing, so there are no values."]}, "run_times": ["HSE06 relaxation and search for lower electronic states in our DFT code, 4 runs (159 atoms): 26 to 37 s each on one H100.", "HSE06 in our DFT code: both charges' relaxations, the points of both curves, and the searches for lower electronic states (159 atoms): 181 s on one H100.", "HSE06 relaxation of the perfect supercell, and band edges in the primitive cell, in our DFT code (160 atoms): 18 s on one H200.", "HSE06 electron–phonon couplings with the band edges in our DFT code (159 atoms): 105 s on one H100.", "DD-r²SCAN in our DFT code: both charges' relaxations, the points of both curves, and the searches for lower electronic states (159 atoms): 314 s on one H100.", "DD-r²SCAN relaxation of the perfect supercell, and band edges in the primitive cell, in our DFT code (160 atoms): 17 s on one H100.", "HISS in our DFT code: both charges' relaxations, the points of both curves, and the searches for lower electronic states (159 atoms): 232 s on one H100.", "HISS relaxation of the perfect supercell, and band edges in the primitive cell, in our DFT code (160 atoms): 38 s on one H200.", "r²SCAN in our DFT code: both charges' relaxations, the points of both curves, and the searches for lower electronic states (159 atoms): 1,147 s on 32 vCPUs (AMD EPYC 9755).", "r²SCAN relaxation of the perfect supercell, and band edges in the primitive cell, in our DFT code (160 atoms): 28 s on 32 vCPUs (AMD EPYC)."]}